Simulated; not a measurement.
{"formula": "CaPbBr4", "space_group": "C2/m", "property": "spin–orbit splittings at the band edges", "method": {"name": "r²SCAN with spin–orbit coupling", "program": "dft", "known_error": "In our tests on 11 semiconductors with no atom heavier than tellurium, r²SCAN's split-off energies were typically 5% under the measured ones (in Carrier and Wei, arXiv:cond-mat/0403409), while its gaps are usually too narrow, and its spin splittings have had only one test against measurement (Sakano et al., arXiv:1205.3005)."}, "notes": ["The bands, and so the gap, were made self-consistent with spin–orbit coupling, with no atom moved.", "The crystal has an inversion, which with time reversal keeps every level twofold, so no band's spins are split.", "Coordinates of k are in the reciprocal axes of the conventional cell.", "The remaining notes are on the crystal's structure and ground state.", "Without spin–orbit coupling, the gap in r²SCAN+rVV10 of a halide of Tl or Pb is typically about 10% too narrow.", "With spin–orbit coupling a gap in r²SCAN+rVV10 is usually too narrow, so it needn't be nearer the real one than the gap without."], "structure": {"cell": {"a": 14.531, "b": 4.293, "c": 7.539, "beta": 120.66}, "sites": [["Ca", "2a", 0, 0, 0], ["Pb", "2d", 0, 0.5, 0.5], ["Br", "4i", 0.1301, 0, 0.8106], ["Br", "4i", 0.3736, 0, 0.7198]], "relaxed_in": "r²SCAN+rVV10", "starting_structure": "a calculated one, made by putting other elements into a structure from the Materials Project or the Crystallography Open Database and relaxing it with the learned potential PET-OMat"}, "values": {"r²SCAN_gap_without_the_coupling_eV": 3.53, "r²SCAN_gap_with_the_coupling_eV": 2.95, "valence_top_at": "zone-boundary point k = (0, 0, 0.5)", "conduction_bottom_at": "zone-boundary point k = (1, 0, 0)", "valence_spin_splitting_meV": 0, "valence_spin_splitting_coefficient_α_eV_Å": 0, "conduction_spin_splitting_meV": 0, "conduction_spin_splitting_coefficient_α_eV_Å": 0}, "ground_state": {"method": "r²SCAN+rVV10", "program": "dft", "energy_above_hull_meV_per_atom": 21, "magnetic_order": "none"}, "notes_on_the_results": {"notes": ["Without the coupling, neither edge is a threefold level that lies clear of the other bands, so no split-off energy is given."]}, "run_times": {"this_property": ["r²SCAN single point, 2 runs (6 atoms): 6 s (48 k-points) and 10 s (200 k-points) on 4 vCPUs (Intel Xeon).", "r²SCAN single point with band energies, 2 runs (6 atoms, 48 k-points): 9 s (bands at 36 k-points) and 13 s (bands at 106 k-points) on 4 vCPUs (Intel Xeon).", "r²SCAN+SOC single point with band energies (6 atoms, 48 k-points, with a search for the band edges over many further k-points): 6 s on 16 vCPUs (AMD EPYC).", "Together these used 4.1 vCPU-minutes."]}}